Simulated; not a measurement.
{"formula": "Tb3FeAlS7", "space_group": "P6_3", "property": "altermagnetism and spin splitting", "method": {"name": "r²SCAN", "program": "our DFT code", "known_error": "Its classing of a given order agreed with a second analysis for all 137 antiferromagnets in our tests, and r²SCAN overstated the largest splitting by 40% in the one metal that we set against photoemission (Yang et al., arXiv:2405.12575)."}, "notes": ["These values belong to the calculated collinear order, which may well not be the real one, and another order would have others.", "A mean splitting is over a k-mesh with points where symmetry allows no splitting, which in our tests made it typically 5% too low, and can hide most of a small one.", "The class leaves out the moments of the 4f electrons that are held in the core, and so holds only while those have no order of their own.", "The remaining notes are on the crystal's structure and ground state.", "Tb is calculated as trivalent, with its 4f electrons held in the core, so their moment and levels are left out. Its PAW file is pslibrary's, regenerated with an added f projector that was set by agreement with VASP.", "r²SCAN can choose the wrong magnetic order, or give one to a crystal that really has none."], "caution": "Some of these results are doubtful; see the notes after them.", "structure": {"cell": {"a": 9.633, "c": 6.147}, "sites": [["Tb", "6c", 0.1542, 0.3776, 0], ["Fe", "2a", 0, 0, 0.1731], ["Al", "2b", "1/3", "2/3", 0.5761], ["S", "2b", "1/3", "2/3", 0.2133], ["S", "6c", 0.1018, 0.2374, 0.4138], ["S", "6c", 0.0914, 0.5698, 0.7296]], "relaxed_in": "r²SCAN", "starting_structure": "a calculated one from the Materials Project"}, "values": {"is_altermagnet_without_4f_moments": true, "largest_spin_moment_within_a_sphere_without_4f_moments_μB": 3.33, "wave_type": "d", "mean_splitting_in_the_top_1_eV_of_filled_states_eV": 0.018, "mean_splitting_in_the_bottom_1_eV_of_empty_states_eV": 0.008, "largest_splitting_in_those_filled_states_eV": 0.084, "is_clearly_below_other_sorts_of_order": false, "best_other_order_less_best_altermagnet_meV_per_magnetic_atom": null}, "ground_state": {"method": "r²SCAN", "program": "our DFT code", "energy_above_hull_meV_per_atom": 13, "magnetic_order_without_4f_moments": "antiferromagnetic", "kind_of_order_is_decided_in_this_method": false}, "notes_on_the_results": {"notes": ["In the calculated order, spins are opposed in all of the Fe–Fe pairs at 3.07 Å. The real crystal's pattern can be another.", "It is an altermagnet, of d-wave type. No translation or inversion takes one spin's atoms to the other's, but a twofold screw rotation does. So the two spins' bands are split, with a sign that changes across two surfaces through Γ. Of the orders that were searched, the best that isn't an altermagnet came out no higher than it. That compares the best order of each sort on the structure and k-points of the search's rougher runs, and so leaves out what each gains by relaxing. An order that alternates from cell to cell is no altermagnet. For each of the 7 distinct ways to double the cell, the one that is most like this order was also run, with no atom moved from this order's own relaxed structure. The lowest of those, which alternates across the (100) planes, lies within 1 meV per Fe of it, which is too close to rank.", "The splittings leave out spin–orbit coupling, and are between each band and the same band of the other spin at its k-point. The largest splitting found in the top 1 eV of the filled states is 0.084 eV, between −0.88 and −0.80 eV from the valence top, at a point near k = (0.17, 0.17, 0.3). Bands are paired in order of energy, which understates a splitting where they cross. Here k is in the reciprocal axes of the conventional cell.", "The remaining notes are on the crystal's structure and ground state.", "The crystal's relaxation moved far from the starting structure.", "The magnetic order is undecided, since the states that were compared may fill their orbitals differently.", "A distortion to a lower symmetry strains the crystal by up to 0.5% and shifts atoms by up to 0.04 Å, which is averaged out in the structure that is given.", "Without a U, the gap in r²SCAN of a compound with moments on an open d shell can be several times too narrow."]}, "run_times": {"this_property": ["Our DFT code, r²SCAN single point, 8 runs (spin-polarised): from 51 s to 1.8 min (both of those: 48 atoms, 32 k-points) on 16 vCPUs (AMD EPYC), summing to 11 min."]}}